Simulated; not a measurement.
{"what": "The passage of one Cu atom through graphene with a divacancy.", "series": ["Metals through graphene with a divacancy (the metal changes)", "Cu through openings in graphene (the opening changes)", "Cu through sheets with a divacancy (the sheet changes)"], "method": "Plane-wave PAW DFT in our DFT code, with a smooth cutoff about 450 eV, Gaussian smearing of 0.05 eV, a dipole correction and a search for lower electronic states at each minimum and top. Structures, and every value that names no other method, are from r²SCAN+rVV10 on a shifted 2×2 k-mesh, at its own lattice constant. The values of HSE06+rVV10, rev-vdW-DF2, RPBE are single points at those structures, and not their own minima or saddles. HSE06's rVV10 has our DFT code's own fitted damping. RPBE has no dispersion. Each value under energies includes the change that r²SCAN+rVV10 gave on a shifted 4×4 k-mesh. The periodic cell is neutral, with one guest, and the sheet free-standing, with no substrate, metal film or field. Energies are static, with no zero-point or thermal terms, and with collinear spin and no spin–orbit coupling.", "search": "The learned potential PET-MAD-S 1.6 proposed the structures: it dropped the atom on up to ten spots of each face (or of one, where they're alike) and put it at 16 random places in the sheet, all within 2.5 Å of the defect's middle. The minima and tops given here were then relaxed in r²SCAN+rVV10, with every atom free and the cell fixed, the tops by a climbing elastic band. The atom was also dropped into the widest channel in r²SCAN+rVV10 itself. The path is the lowest over all those hops, which may be joined through copies by symmetry. Hops that looked far lower than the highest weren't climbed. No path was tried on which the atom stays behind in place of one of the sheet's, so a lower route may exist.", "lab_check": "The barriers are unchecked, as we found no measured one for a metal's passage through a known opening. Against related measurements, mostly on supported sheets or bulk crystals, r²SCAN+rVV10 missed two of our marks. Taking a top under the free atom's energy plus 0.3 eV as passable, it gave 4 of 5 reported outcomes (3 of them inferred with DFT's help), but not the only one that was blocked, Au at bilayer silica. For K on graphene it gave a binding 46% (0.46 eV) stronger, and a height just over 7% lower, than those on graphite, against marks of 25% and 7%. It met our marks on 6 bond lengths in graphene's holes (1.2% off on average; 4 are EXAFS fits of N-doped carbon powders) and on adatoms' sites and magnetism (5 of 6 right, but not Co's site).", "known_errors": "The search can miss a lower path or minimum. A second one, with other random starts and twice the effort, moved 5 of 58 random cases' barriers by over 0.1 eV: one down by 0.4 eV (53%), and four up by 8 to 14%. Another learned potential led DFT to a barrier over 0.1 eV lower in 2 of 27 (by 4 to 5%), and to such a deeper minimum in 1 of 28 (by 7% of its binding). Cells about twice as large moved 10 barriers by 0.05 eV on average (1.5% of their mean, but 45% of the smallest), and their binding energies by up to 7%, though the cases that depend most on the k-mesh weren't among them. In 4 cases VASP, on the same structures, differed by up to 0.02 eV in the barrier (at most 8%) and up to 0.13 eV in the binding energy (29% of that one).", "definitions": "A minimum counts if the guest has pulled none of the sheet's atoms from its place and lies within 3.3 Å of the defect's axis, or else only where no other was found. A landing is the lowest such one that an atom dropped from that side relaxed into, which can lie within the sheet, or at which the proposed paths stopped at over 0.5 Å from the middle on that side, if the way from there has the same top. A barrier is the path's top over that landing, so it leaves out the energy to get away again afterwards. The binding energy is the free atom's and the empty sheet's, less that of the deepest minimum that counts, which needn't lie on the path. A height is over the sheet's middle plane, as that lies about the atom. The solid metal is fcc Cu.", "empty_sheet": {"cell": "C70", "unstrained_lattice_constant_A": 2.455, "faces_are_alike": true, "widest_straight_channel_radius_to_the_nuclei_A": 1.77, "buckling_A": 0.01, "cell_moment_muB": {"r²SCAN+rVV10": 0.0, "HSE06+rVV10": 0.0, "rev-vdW-DF2": 0.0, "RPBE": 0.0}, "work_function_of_the_upper_face_eV": 4.47, "about": "This is the lowest form that was found from starts near the plain cut. One whose atoms have hopped to other sites could be lower.", "largest_move_as_the_opening_relaxed_A": 0.34}, "free_atom_moment_muB": {"r²SCAN+rVV10": 1.0, "HSE06+rVV10": 1.0, "rev-vdW-DF2": 1.0, "RPBE": 1.0}, "outcome": "From above the atom relaxes as far as it does from below, so no barrier was found on the way in. What holds it back is the depth of its minimum. In r²SCAN+rVV10 the opening holds the atom 5.2 eV more tightly than the perfect sheet does, so getting away costs more than passing.", "energies": {"barrier_from_above_eV": {"r²SCAN+rVV10": 0.0}, "binding_energy_eV": {"r²SCAN+rVV10": 5.8, "HSE06+rVV10": 5.09, "rev-vdW-DF2": 4.73, "RPBE": 3.81}, "deepest_minimum_over_the_solid_metal_eV": {"r²SCAN+rVV10": -1.66}, "deepest_minimum_over_an_adatom_on_the_perfect_sheet_eV": {"r²SCAN+rVV10": -5.17, "HSE06+rVV10": -4.84, "rev-vdW-DF2": -4.35, "RPBE": -3.91}}, "agreement": {"binding_energy": "The 4 functionals span 1.99 eV (34% of r²SCAN+rVV10's value), and agree on the sign."}, "landing_from_above": {"height_A": -0.0, "nearest_neighbours_A": {"C": [1.89, 1.89, 1.89, 1.89]}, "guest_hirshfeld_moment_muB": 0.07, "guest_bader_charge_e": 0.79, "sheet_bonds_opened": ["C–C from 1.81 to 2.62 Å", "C–C from 1.81 to 2.62 Å"], "largest_move_of_a_sheet_atom_A": 0.44, "cell_moment_muB": {"r²SCAN+rVV10": 1.0, "HSE06+rVV10": 1.0, "rev-vdW-DF2": 0.86, "RPBE": 0.95}, "about_the_moments": "On the finer k-mesh r²SCAN+rVV10 gives the cell 0.49 μB, so these moments, and the splitting of any levels, come partly from the coarser one.", "work_function_of_the_upper_face_eV": 4.82}, "structures": {"about": "Cartesian positions in Å, from r²SCAN+rVV10, of the guest and of 24 of the sheet's atoms about its way.", "cell": [[14.728, 0.0, 0.0], [-7.364, 12.755, 0.0], [0.0, 0.0, 14.0]], "empty": ["C -1.94 2.46 0.00", "C -0.87 1.54 0.00", "C -1.89 3.87 0.00", "C 1.89 -3.87 0.01", "C 0.87 -1.54 0.00", "C 1.94 -2.46 0.00", "C 1.77 0.02 0.00", "C 3.10 -0.45 0.00", "C 0.43 2.20 0.00", "C 1.69 1.48 0.00", "C 0.53 3.72 0.00", "C 3.20 -1.84 0.01", "C 4.29 0.30 0.00", "C 2.95 2.32 0.00", "C -4.29 -0.30 0.00", "C -4.23 -1.71 0.00", "C -2.95 -2.32 0.00", "C -3.10 0.45 0.00", "C -1.77 -0.02 0.00", "C -3.20 1.84 0.00", "C -0.53 -3.72 0.00", "C 0.64 -4.52 0.00", "C -1.69 -1.48 0.00", "C -0.43 -2.20 0.00"], "landing_from_above": ["Cu 0.00 0.00 -0.01", "C -1.77 2.46 -0.02", "C -0.52 1.81 -0.03", "C -1.81 3.90 -0.02", "C 1.81 -3.90 0.01", "C 0.52 -1.81 0.02", "C 1.77 -2.46 0.01", "C 1.83 0.46 -0.03", "C 3.02 -0.30 -0.02", "C 0.65 2.56 -0.03", "C 1.89 1.85 -0.03", "C 0.63 3.96 -0.03", "C 3.01 -1.74 -0.01", "C 4.28 0.38 -0.02", "C 3.11 2.53 -0.03", "C -4.28 -0.38 0.02", "C -4.32 -1.79 0.03", "C -3.11 -2.53 0.03", "C -3.02 0.30 0.01", "C -1.83 -0.46 0.02", "C -3.01 1.74 -0.01", "C -0.63 -3.96 0.03", "C 0.61 -4.63 0.02", "C -1.89 -1.85 0.03", "C -0.65 -2.56 0.03"]}, "run_times": ["relaxation with r²SCAN+rVV10 in our DFT code (2 atoms): 4 s on 8 vCPUs (AMD EPYC).", "starting structures, relaxed by the learned potential PET-MAD-S 1.6 (70 atoms): 71 s on 4 vCPUs (AMD EPYC).", "r²SCAN+rVV10 relaxations in our DFT code, with searches for lower electronic states, 22 runs (70 to 71 atoms): 85 to 240 s each on 16 vCPUs (AMD EPYC).", "a search for resting places and paths, by the learned potential PET-MAD-S 1.6 (71 atoms): 126 s on 8 vCPUs (AMD EPYC).", "single points in our DFT code, with searches for lower electronic states, by r²SCAN+rVV10, rev-vdW-DF2, RPBE, 3 runs (1 to 71 atoms): 31 to 280 s each on 16 vCPUs (AMD EPYC).", "HSE06+rVV10 single point in our DFT code, started from r²SCAN+rVV10's, with searches for lower electronic states, 3 runs (1 to 71 atoms): 22 to 38 s each on one H200.", "r²SCAN+rVV10 relaxation of the solid metal in our DFT code (1 atoms): 8 s on 8 vCPUs (AMD EPYC)."]}